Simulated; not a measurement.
{"formula": "C14H16BrNO4", "space_group": "P2_1", "property": "orbital make-up of the electronic states", "method": {"name": "r²SCAN+rVV10, with Löwdin's projections of the states", "program": "our DFT code", "known_error": "In our tests on 61 crystals, our DFT code and VASP agreed within 0.05 eV on a centre and 1 point on a share nine times in ten, but another choice of orbitals often changes a share by 10 to 60% of itself, and typically moves a centre by 0.1 eV, or by 0.3 for an early metal's d and 0.7 for a metal's p."}, "notes": ["Our DFT code projects the states on free atoms' orbitals, made orthogonal by Löwdin's method, and our own script averages over energy, so counts and shares are approximate.", "A shell's centre is the mean energy of the middle 80% of its filled states, over all its element's atoms, and its marks are the means around their 10% and 90% points. Its count includes its share of the bonds, so a formally empty shell has one too.", "Energies are from the valence-band top, and states are counted down to −12 eV. A shell may have gaps between its marks, so its centre is a mean and needn't be a level. Weight in a distant band can pull a mark far out, and the centre too.", "The shares of the highest filled and the lowest empty state are means over any states that are degenerate with them. Those within 0.3 eV can differ, since a flatter band nearby can outweigh that state.", "The rest of the states lies in shells that aren't named, such as most elements' outer s, or in no orbital, as between the atoms.", "These states are calculated without spin–orbit coupling, which would split Br 4p.", "The remaining notes are on the crystal's structure and ground state.", "In a crystal of molecules, the gap in r²SCAN+rVV10 was typically 35 to 45% narrower than by G₀W₀ in our tests."], "caution": "Some of these results are doubtful; see the notes after them.", "structure": {"cell": {"a": 8.734, "b": 6.145, "c": 13.705, "beta": 110.5}, "sites": [["C", "2a", 0.0666, 0.083, 0.2891], ["C", "2a", 0.1185, 0.9025, 0.2483], ["C", "2a", 0.1368, 0.1303, 0.3943], ["C", "2a", 0.2417, 0.7714, 0.3142], ["C", "2a", 0.1944, 0.9043, 0.9466], ["C", "2a", 0.2588, 1, 0.4608], ["C", "2a", 0.2261, 0.2164, 0.0574], ["C", "2a", 0.2483, 0.4951, 0.186], ["C", "2a", 0.3115, 0.8208, 0.4202], ["C", "2a", 0.3047, 0.2298, 0.755], ["C", "2a", 0.3082, 0.2997, 0.1633], ["C", "2a", 0.3316, 0.7681, 0.9362], ["C", "2a", 0.3587, 0.4177, 0.7044], ["C", "2a", 0.4403, 0.1907, 0.2452], ["H", "2a", 0.0284, 0.6867, 0.7614], ["H", "2a", 0.0613, 0.8671, 0.1661], ["H", "2a", 0.0903, 0.8038, 0.9447], ["H", "2a", 0.1527, 0.5772, 0.124], ["H", "2a", 0.1531, 1.0302, 0.887], ["H", "2a", 0.1953, 0.1552, 0.6996], ["H", "2a", 0.3097, 0.0324, 0.5436], ["H", "2a", 0.2639, 0.542, 0.6757], ["H", "2a", 0.2756, 0.2861, 0.8221], ["H", "2a", 0.2916, 0.6824, 0.8618], ["H", "2a", 0.3703, 0.6462, 0.9979], ["H", "2a", 0.4042, 0.7157, 0.4723], ["H", "2a", 0.3876, 0.4938, 0.3342], ["H", "2a", 0.3942, 0.3686, 0.6387], ["H", "2a", 0.4004, 0.1064, 0.7813], ["H", "2a", 0.4363, 0.8694, 0.9404], ["O", "2a", 0.1364, 0.327, -0.0143], ["O", "2a", 0.255, 1.0053, 0.048], ["O", "2a", 0.4989, 0.513, 0.7835], ["O", "2a", 0.5012, 0.7608, 0.6648], ["N", "2a", 0.2992, 0.5848, 0.2802], ["Br", "2a", 0.0597, 0.3739, 0.4488]], "relaxed_in": "r²SCAN+rVV10", "starting_structure": "a measured one from the Crystallography Open Database"}, "values": {"filled_shells": {"C 2p": {"electrons_per_atom": 2.7, "centre_eV": -5.51, "lower_mark_eV": -9.7, "upper_mark_eV": -2.0}, "H 1s": {"electrons_per_atom": 0.7, "centre_eV": -5.94, "lower_mark_eV": -10.5, "upper_mark_eV": -3.2}, "O 2p": {"electrons_per_atom": 4.5, "centre_eV": -4.34, "lower_mark_eV": -8.6, "upper_mark_eV": -1.6}, "N 2p": {"electrons_per_atom": 3.4, "centre_eV": -6.48, "lower_mark_eV": -10.7, "upper_mark_eV": -1.2}, "Br 4p": {"electrons_per_atom": 5.0, "centre_eV": -2.86, "lower_mark_eV": -6.0, "upper_mark_eV": -1.4}}, "shares_within_0.3_eV_of_the_valence_band_top_percent": {"C 2p": 61, "N 2p": 17, "Br 4p": 11, "O 2p": 9, "the rest": 1}, "shares_within_0.3_eV_of_the_conduction_band_bottom_percent": {"C 2p": 76, "O 2p": 11, "N 2p": 6, "Br 4p": 1, "H 1s": 1, "the rest": 4}, "shares_of_the_highest_filled_state_percent": {"C 2p": 61, "N 2p": 16, "Br 4p": 15, "O 2p": 7, "the rest": 1}, "shares_of_the_lowest_empty_state_percent": {"C 2p": 78, "O 2p": 10, "N 2p": 7, "H 1s": 1, "Br 4p": 1, "the rest": 4}}, "ground_state": {"method": "r²SCAN+rVV10", "program": "our DFT code", "energy_above_hull_meV_per_atom": 221, "magnetic_order": "none"}, "notes_on_the_results": {"notes": ["What a shell has below the lowest energy that is counted, as in the 2s bands of N, O and F, is left out, so its count can be short. That limit may run through a band here, so the marks and centres of H 1s and N 2p may depend on it.", "The remaining notes are on the crystal's structure and ground state.", "The crystal's relaxation moved far from the starting structure.", "Its volume ends 9% smaller than in the measured structure from which it began. The calculation leaves out thermal and zero-point expansion."]}, "run_times": {"this_property": ["Our DFT code, r²SCAN+rVV10 single point with density of states (72 atoms, 36 k-points, 315-point k-mesh for the density of states): 5.8 min on 16 vCPUs (Intel Xeon)."]}}